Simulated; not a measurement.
{"material": "amorphous Al₅₈Si₄₂ oxynitride with 50% N", "nominal_atomic_percent": {"Al": 24.49, "N": 28.89, "O": 28.89, "Si": 17.74}, "how_its_cells_were_made": "The learned potential PET-MAD-S 1.6 cooled 6 melts of about 99 atoms (starting temperature 3700 to 4200 K) at 81 to 93 K/ps, with its pressure corrected to DFT's, to 45% of their starting temperature, and then to 300 K in a few ps. VASP, in r²SCAN+rVV10 without spin, then relaxed each glass's atoms and volume at 0 K. Springs kept the hot anions from pairing. So fast a quench leaves more disorder than a real glass has, and the composition may really crystallise or unmix.", "cell": "Number 6 of 6. One cell's values scatter about the glass's.", "atoms_in_the_cell": {"Al": 24, "N": 28, "O": 28, "Si": 17}, "structure": {"method": "A learned potential's quench, last relaxed in r²SCAN+rVV10 by our DFT code.", "cubic_cell_side_angstrom": 10.213, "positions_angstrom": {"Al": [[5.53, 3.18, 1.94], [1.81, 7.33, 9.24], [0.55, 0.97, 0.32], [6.0, 7.64, 5.71], [0.23, 1.83, 6.42], [8.74, 6.95, 5.92], [3.66, 5.64, 5.8], [5.43, 9.92, 7.84], [7.62, 1.92, 9.75], [1.21, 4.68, 7.45], [6.46, 4.89, 6.23], [5.11, 7.15, 9.08], [2.99, 3.77, 2.53], [5.11, 1.21, 4.73], [2.7, 2.76, 5.48], [2.74, 0.72, 8.01], [8.59, 3.86, 7.43], [1.95, 8.59, 1.84], [10.06, 3.72, 10.14], [4.35, 2.16, 10.08], [1.93, 0.01, 4.74], [5.42, 2.37, 7.17], [5.7, 5.88, 3.36], [5.64, 4.3, 9.28]], "N": [[3.84, 2.29, 1.67], [1.85, 3.18, 3.86], [5.18, 10.14, 2.0], [3.49, 0.65, 4.02], [7.33, 4.78, 2.91], [8.61, 7.4, 2.02], [7.93, 5.68, 7.08], [0.44, 0.73, 3.9], [1.95, 1.24, 6.35], [6.36, 2.08, 3.26], [10.21, 3.53, 6.81], [9.19, 8.4, 6.96], [0.89, 7.33, 0.73], [8.54, 7.57, 9.42], [9.66, 4.93, 1.25], [6.01, 7.56, 2.57], [6.28, 8.16, 7.59], [8.91, 0.92, 5.89], [7.43, 2.45, 7.87], [4.55, 1.33, 8.48], [5.38, 5.88, 5.2], [7.8, 9.93, 3.33], [6.37, 5.88, 9.53], [3.37, 6.44, 9.47], [6.07, 0.71, 6.28], [2.25, 4.92, 1.37], [7.57, 7.49, 4.72], [6.16, 2.95, 0.21]], "O": [[1.37, 4.35, 9.24], [1.3, 8.77, 8.38], [7.65, 10.21, 8.33], [1.82, 1.22, 9.38], [0.62, 2.31, 1.55], [0.96, 6.46, 7.81], [3.51, 7.91, 1.8], [7.35, 3.62, 5.34], [4.48, 2.65, 5.6], [3.71, 9.41, 7.62], [1.41, 8.47, 3.53], [5.27, 8.54, 10.13], [0.29, 6.92, 5.52], [7.51, 0.77, 0.87], [1.89, 8.7, 5.95], [9.93, 9.63, 0.67], [4.6, 8.63, 5.29], [0.54, 6.05, 3.2], [9.43, 2.11, 9.78], [2.73, 6.34, 4.52], [4.66, 4.54, 2.73], [3.91, 3.86, 9.63], [8.82, 4.61, 9.1], [2.66, 4.33, 6.47], [2.32, 0.06, 1.58], [3.62, 6.92, 7.0], [5.46, 4.15, 7.5], [8.98, 2.43, 3.54]], "Si": [[3.47, 8.38, 6.39], [6.74, 0.62, 2.25], [7.55, 3.29, 3.78], [2.8, 4.97, 10.0], [0.63, 2.26, 3.17], [7.61, 1.04, 6.94], [8.45, 5.7, 2.05], [0.61, 7.99, 7.07], [7.51, 8.16, 3.19], [7.95, 8.57, 8.1], [7.9, 6.0, 8.87], [8.99, 0.66, 4.21], [5.0, 8.46, 1.53], [1.32, 7.0, 4.24], [0.87, 5.8, 1.63], [9.47, 8.08, 0.6], [3.64, 0.71, 2.34]]}}, "density": {"method": "The volume that VASP's r²SCAN+rVV10 gave after the learned potential's quench.", "known_error": "It was 4% from the measured density (root mean square) in 45 oxide glasses and dense films.", "g_per_cm3": 3.06}, "thermal_conductivity": {"method": "Calculated by the harmonic theory of Allen and Feldman, in r²SCAN+rVV10 without spin, by our plane-wave PAW DFT code. That relaxed the cell's atoms again at its volume, to 0.003 eV/Å, and found its force constants by perturbation theory, at 500 eV and Γ. They were interpolated to 4×4×4 wavevectors, with the long-ranged forces of the Born charges. A mode's diffusivity sums its couplings to the others by the heat flux, and we gave that sum's delta function a Gaussian's standard deviation of 1.7 meV, which is four spacings of the lower half of the modes. The modes have Bose–Einstein statistics, and the structure is frozen at every temperature. Anharmonicity, the long free paths of sound waves, any electrons' heat and a film's interfaces are left out.", "known_error": "It usually reads low, and it failed its check on films. For about 55 bulk oxide glasses at room temperature, it gave a median 0.8 of the measured value, and 0.65 to 1.1 for eight in ten. About a quarter of those were measured as diffusivities, which we multiplied by our own heat capacities. For 19 oxide and nitride films the median was 0.8 too, but that range was 0.5 to 1.6, and it predicted the changes between one laboratory's films no better than assuming none. In–Zn and In–Ga–Zn oxides read 0.45 to 0.75, and no oxide of Hf or Zr could be checked. Other temperatures are nearly unchecked, and the cold values can be much lower still, as Si₃N₄'s was at 100 K.", "at_300_k_w_per_m_k": 1.39, "along_x_y_and_z_at_300_k_w_per_m_k": [1.54, 1.3, 1.34], "by_temperature_w_per_m_k": {"100 K": 0.546, "150 K": 0.858, "200 K": 1.09, "250 K": 1.27, "300 K": 1.39, "400 K": 1.56, "500 K": 1.66, "600 K": 1.72}}, "dielectric_response": {"method": "Perturbation theory in r²SCAN+rVV10 by our DFT code, on a shifted 2×2×2 mesh, with the ions' part from the harmonic modes at Γ. One soft mode can dominate that part in a cell.", "known_error": "These weren't themselves checked against measurements. In 356 oxide cells both constants were a median 2% above those of a method in VASP, whose static constant erred by about 25% against measured oxides. That one was 1.6 to 1.8 times too high for five of nine films with much La or Zr, and only 0.4 to 0.6 of the four highest measured constants, those of Nb₂O₅, SrTa₂O₆, LaLuO₃ and a bismuth borate.", "electronic_dielectric_constant": 3.49, "static_dielectric_constant": 10.0, "mean_born_charges_e": {"Al": 2.76, "N": -2.31, "O": -1.99, "Si": 3.17}}, "run_times": ["r²SCAN+rVV10 relaxation, perturbation theory with a field and Allen–Feldman sums in our DFT code (97 atoms): 301 s on 16 vCPUs (AMD EPYC)."]}